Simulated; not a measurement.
{"formula": "Au4InGaBi2", "space_group": "P2/m", "property": "orbital make-up of the electronic states", "method": {"name": "r²SCAN, with Löwdin's projections of the states", "program": "our DFT code", "known_error": "In our tests on 61 crystals, our DFT code and VASP agreed within 0.05 eV on a centre and 1 point on a share nine times in ten, but another choice of orbitals often changes a share by 10 to 60% of itself, and typically moves a centre by 0.1 eV, or by 0.3 for an early metal's d and 0.7 for a metal's p."}, "notes": ["Our DFT code projects the states on free atoms' orbitals, made orthogonal by Löwdin's method, and our own script averages over energy, so counts and shares are approximate.", "A shell's centre is the mean energy of the middle 80% of its filled states, over all its element's atoms, and its marks are the means around their 10% and 90% points. Its count includes its share of the bonds, so a formally empty shell has one too.", "Energies are from the Fermi level, and states are counted down to −12 eV, or −17 for In 5s, In 5p, Ga 4s, Ga 4p, Bi 6s and Bi 6p. A shell may have gaps between its marks, so its centre is a mean and needn't be a level. Weight in a distant band can pull a mark far out, and the centre too.", "Densities of states are of both spins, and are converged to about 5%, except beside narrow peaks and in dips. Those at the Fermi level are averaged over about 0.1 eV, so beside a steep edge they take in its tail.", "The rest of the states lies in shells that aren't named, such as most elements' outer s, or in no orbital, as between the atoms. Most metals' empty p shells aren't projected on, so their neighbours' counts and shares take in part of that weight.", "These states are calculated without spin–orbit coupling, which would split Au 5d, Bi 6p and In 5p."], "values": {"filled_shells": {"Au 5d": {"electrons_per_atom": 9.6, "centre_eV": -4.74, "lower_mark_eV": -5.8, "upper_mark_eV": -3.6}, "In 5s": {"electrons_per_atom": 1.5, "centre_eV": -5.43, "lower_mark_eV": -7.9, "upper_mark_eV": -0.9}, "In 5p": {"electrons_per_atom": 2.0, "centre_eV": -3.77, "lower_mark_eV": null, "upper_mark_eV": -0.5}, "Ga 4s": {"electrons_per_atom": 1.5, "centre_eV": -6.15, "lower_mark_eV": -8.5, "upper_mark_eV": -1.2}, "Ga 4p": {"electrons_per_atom": 2.1, "centre_eV": -3.78, "lower_mark_eV": -7.5, "upper_mark_eV": -0.5}, "Bi 6s": {"electrons_per_atom": 1.9, "centre_eV": -10.93, "lower_mark_eV": -12.1, "upper_mark_eV": -4.2}, "Bi 6p": {"electrons_per_atom": 3.1, "centre_eV": -3.18, "lower_mark_eV": -6.2, "upper_mark_eV": -0.4}}, "states_at_the_fermi_level_per_eV_per_atom": 0.42, "mean_states_per_eV_per_atom_in_ranges_from_the_fermi_level": {"−1.5 to 0 eV": 0.38, "−0.3 to 0 eV": 0.44, "0 to 0.3 eV": 0.41, "0 to 1.5 eV": 0.41}, "shares_at_the_fermi_level_percent": {"Bi 6p": 40, "Ga 4p": 14, "In 5p": 11, "Au 5d": 11, "In 5s": 4, "Ga 4s": 3, "Bi 6s": 2, "the rest": 14}, "states_at_the_fermi_level_per_eV_per_atom_of_its_element": {"Au 5d": 0.092, "In 5s": 0.14, "In 5p": 0.38, "Ga 4s": 0.097, "Ga 4p": 0.47, "Bi 6s": 0.029, "Bi 6p": 0.67}}, "structure": {"cell": {"a": 6.377, "b": 4.216, "c": 7.338, "beta": 112.26}, "sites": [["Au", "2m", 0.1998, 0, 0.7208], ["Au", "2n", 0.2116, 0.5, 0.2505], ["In", "1a", 0, 0, 0], ["Ga", "1f", 0, 0.5, 0.5], ["Bi", "1e", 0.5, 0.5, 0], ["Bi", "1g", 0.5, 0, 0.5]], "relaxed_in": "r²SCAN", "starting_structure": "a calculated one from the Alexandria database"}, "ground_state": {"method": "r²SCAN", "program": "our DFT code", "energy_above_hull_meV_per_atom": 77, "magnetic_order": "none"}, "notes_on_the_results": {"notes": ["Part of In 5p lies far down, among the s bands, which pull its lower mark down to −8.2 eV, so that isn't given as a value.", "Within 1.5 eV of the Fermi level the density of states, per eV and atom and averaged over about 0.1 eV, is highest (0.45) at −0.55 eV. Within 1.5 eV of the Fermi level it is lowest (0.32) at −1.15 eV."]}, "run_times": {"this_property": ["Our DFT code, r²SCAN single point with density of states (8 atoms, 324 k-points, 1,760-point k-mesh for the density of states): 40 s on 16 vCPUs (AMD EPYC)."]}}